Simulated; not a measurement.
{"formula": "Ti4Pt2Cu3", "space_group": "P-3m1", "property": "altermagnetism and spin splitting", "method": {"name": "r²SCAN", "program": "dft", "known_error": "Its classing of a given order agreed with a second analysis for all 137 antiferromagnets in our tests, so it is as sure as the calculated order and structure."}, "notes": ["These values belong to the calculated collinear order, which may well not be the real one, and another order would have others.", "The values leave out spin–orbit coupling.", "The remaining notes are on the crystal's structure and ground state.", "r²SCAN can give a metal moments that are too large, or that the real one lacks, and can choose the wrong order."], "structure": {"cell": {"a": 4.32, "c": 8.328}, "sites": [["Ti", "2c", 0, 0, 0.3499], ["Ti", "2d", "1/3", "2/3", 0.1239], ["Pt", "2d", "1/3", "2/3", 0.8175], ["Cu", "1a", 0, 0, 0], ["Cu", "2d", "1/3", "2/3", 0.4957]], "relaxed_in": "r²SCAN", "starting_structure": "a calculated one from the Alexandria database"}, "values": {"is_altermagnet": false, "largest_spin_moment_within_a_sphere_μB": 0.53}, "ground_state": {"method": "r²SCAN", "program": "dft", "energy_above_hull_meV_per_atom": 88, "magnetic_order": "antiferromagnetic"}, "notes_on_the_results": {"notes": ["In the calculated order, spins are parallel out to 2.50 Å, and opposed in 2/3 of the Ti1–Ti1 pairs at 4.32 Å and in 2/3 at 4.99 Å. An element's sites are numbered as they come in the structure. The real crystal's pattern can be another.", "It isn't an altermagnet, since a translation takes one spin's atoms to the other's, which makes the two spins' bands the same at every k-point. None of the orders that were searched is one."]}}